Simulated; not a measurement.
{"formula": "ScTi", "space_group": "Pbcm", "property": "magnetic ground state among collinear orders", "method": {"name": "r²SCAN", "program": "dft", "known_error": "On metals with no moment on V to Ni or in an f shell in our tests, it told rightly whether a magnet has a net moment or is an antiferromagnet in 4 of 7, gave moments to 7 of 18 that have no magnetic order, and made weak magnets' moments several times too large. Its competing phases and elements may have used any of our builds. Put on one zero, their energies agreed within 0.13 meV per atom in nine of ten, but about one magnetic run in fifty ended in another state."}, "notes": ["The moments are spins alone, and a site's is that within a sphere whose radius is about 0.4 of its atom's shortest bond.", "r²SCAN can give a metal moments that are too large, or that the real one lacks, and can choose the wrong order."], "caution": "Some of these results are doubtful; see the notes after them.", "structure": {"cell": {"a": 7.242, "b": 4.931, "c": 4.812}, "sites": [["Sc", "4d", 0.1646, 0.0177, 0.25], ["Ti", "4d", 0.4129, 0.5616, 0.25]], "relaxed_in": "r²SCAN", "starting_structure": "a calculated one from the Open Quantum Materials Database"}, "values": {"magnetic_order": "antiferromagnetic", "kind_of_order_is_decided_in_this_method": true, "net_moment_μB_per_formula_unit": 0.0, "site_moments_μB": {"Sc": [0.05, -0.05], "Ti": [0.63, -0.63]}, "list_of_orders": [{"order": "the ground state's order (spins opposed in half of the Ti–Ti pairs at 2.78 Å and all at 5.07 Å)", "energy_meV_per_magnetic_atom": -13.4}, {"order": "spins opposed in half of the Ti–Ti pairs at 2.78 Å and none at 5.07 Å (0.3 μB on Ti)", "energy_meV_per_magnetic_atom": -1.7}, {"order": "no moments", "energy_meV_per_magnetic_atom": 0}]}, "ground_state": {"method": "r²SCAN", "program": "dft", "energy_above_hull_meV_per_atom": 46}, "notes_on_the_results": {"notes": ["By their coarse meshes of k-points, the list's energies can be several meV off.", "Spins are opposed in half of the Ti–Ti pairs at 2.78 Å and in all at 3.04 Å. The spins form alternating (001) layers, 2.4 Å apart.", "This is the lowest state found from nine collinear starts. The list's distances and energies, per Ti, are from rougher runs with fewer k-points, on the structure relaxed from parallel spins. With the two compared states relaxed and with the full k-points, this state lies 20 meV per Ti below the state without moments."]}}